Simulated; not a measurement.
{"formula": "Sc5Fe2Cu", "space_group": "I4/mcm", "property": "electric field gradients and quadrupole couplings", "method": {"name": "r²SCAN", "program": "dft", "known_error": "In our tests on 74 crystals, none a known magnet or with a U, 83 quadrupole couplings lay typically 10% from the measured ones, but small ones can be far off, and in four salts with nearly degenerate d orbitals Fe's Mössbauer splittings were mostly 1.6 to 3 times too large."}, "notes": ["The gradients are for atoms at rest. Vzz is the tensor's principal value of largest size. A coupling is the size of eQVzz/h, for the isotope's tabulated quadrupole moment Q (Stone, IAEA, INDC(NDS)-0833, 2021). A site's number counts its element's sites in the structure's order.", "The gradients are those of the magnetic state, whose order, uneven filling of the orbitals or slight distortion can give a site a gradient or an asymmetry that the structure's symmetry forbids. Where it makes a site's atoms differ, the largest is given. An NQR line leaves out the hyperfine field of that order, which would split it.", "The remaining notes are on the crystal's structure and ground state.", "r²SCAN puts the magnetic metals Cr, Fe and Co too low in energy beside many of their compounds, so one that has been made can seem unstable, most of all where that element is among its competing phases.", "r²SCAN can give a metal moments that are too large, or that the real one lacks, and can choose the wrong order."], "caution": "Some of these results are doubtful; see the notes after them.", "structure": {"cell": {"a": 6.782, "c": 13.517}, "sites": [["Sc", "4c", 0, 0, 0], ["Sc", "16l", 0.1747, 0.6747, 0.145], ["Fe", "8h", 0.3837, 0.8837, 0], ["Cu", "4a", 0, 0, 0.25]], "relaxed_in": "r²SCAN", "starting_structure": "a guess, made by putting other elements into a known structure and scaling its cell"}, "values": {"sites": {"Sc1": {"Vzz_1e21_V_per_m2": 3.5, "asymmetry": 0.0, "isotope": "45Sc", "quadrupole_coupling_size_MHz": 18.6, "highest_NQR_line_MHz": 3.99}, "Sc2": {"Vzz_1e21_V_per_m2": 0.45, "asymmetry": 0.26, "isotope": "45Sc", "quadrupole_coupling_size_MHz": 2.37, "highest_NQR_line_MHz": 0.504}, "Fe": {"Vzz_1e21_V_per_m2": -2.82, "asymmetry": 0.49}, "Cu": {"Vzz_1e21_V_per_m2": 0.7, "asymmetry": 0.0, "Vzz_axis": "along c", "isotope": "63Cu", "quadrupole_coupling_size_MHz": 3.74, "highest_NQR_line_MHz": 1.87}}}, "ground_state": {"method": "r²SCAN", "program": "dft", "energy_above_hull_meV_per_atom": 109, "magnetic_order": "ferromagnetic", "kind_of_order_is_decided_in_this_method": false}, "notes_on_the_results": {"notes": ["By Löwdin's projections, Cu's d orbitals hold 9.69 electrons, and dxy + dx²−y² − (dxz + dyz)/2 − dz² is 0.00, with z along the axis of Vzz. These counts move charge from anions to cations, so they compare only between sites with like neighbours, and to about 0.03 electron. A positive imbalance makes Vzz more positive, but uneven p orbitals, which aren't counted, often outweigh it.", "At Sc1, Sc2 and Fe, a coarser mesh of k-points may change the gradient by up to a quarter, or by 0.04 × 10²¹ V/m² where it is small.", "The remaining notes are on the crystal's structure and ground state.", "The magnetic order is undecided, since the lowest states are too close to rank with confidence."]}, "run_times": {"this_property": ["r²SCAN single point with electric field gradients, 2 runs (16 atoms, spin-polarised): 28 s (288 k-points) and 62 s (600 k-points) on 16 vCPUs (AMD EPYC).", "r²SCAN single point (16 atoms, 288 k-points, spin-polarised): 39 s on 16 vCPUs (AMD EPYC).", "Together these used 34 vCPU-minutes."]}}